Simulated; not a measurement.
{"formula": "LaAgTeSe", "space_group": "P2_1/c", "property": "electronic permittivity and Born charges", "method": {"name": "HSE06 perturbation theory, with the ions held, on the structure from r²SCAN+rVV10", "program": "dft", "known_error": "In our tests of HSE06 on 19 crystals without moments, the electronic permittivity was typically 2% from the measured one, and at worst 35% too low."}, "notes": ["The structure's stability wasn't tested in HSE06.", "The values leave out spin–orbit coupling.", "The remaining notes are on the crystal's structure and ground state.", "r²SCAN+rVV10 puts Cu's and Ag's filled d levels too high, so such a compound's gap is typically 0.6 to 1.1 eV too narrow, and can close.", "With spin–orbit coupling a gap in r²SCAN+rVV10 is usually too narrow, so it needn't be nearer the real one than the gap without."], "caution": "Some of these results are doubtful; see the notes after them.", "structure": {"cell": {"a": 6.791, "b": 7.99, "c": 7.862, "beta": 95.3}, "sites": [["Ag", "4e", 0.0506, 0.1728, 0.0324], ["La", "4e", 0.3396, 0.5331, 0.2164], ["Te", "4e", 0.1354, 0.5909, 0.7872], ["Se", "4e", 0.4269, 0.2273, 0.9965]], "relaxed_in": "r²SCAN+rVV10", "starting_structure": "a guess, made by putting other elements into another crystal's structure, and relaxing or resizing it with learned potentials"}, "values": {"electronic_permittivity": null, "refractive_index": null, "principal_refractive_indices": null, "birefringence": null, "reflectance_below_the_gap": null, "electronic_polarisability_Å3_per_formula_unit": null, "electronic_permittivity_tensor": null, "born_charges_e": null}, "ground_state": {"method": "r²SCAN+rVV10", "program": "dft", "energy_above_hull_meV_per_atom": 0, "magnetic_order": "none"}, "notes_on_the_results": {"notes": ["Those differ slightly, which adds to the error of any difference between the runs, and can by itself fail a check.", "The numbers that follow are only as calculated, and are too unsure to count as results. The response to a field didn't converge with the k-points of our usual mesh, and no finer one was run.", "Electronic permittivity ε∞, with the ions held: 9.44 along b, and from 8.82 to 9.85 in the plane of a and c, with a mean of 9.37. Well below the gap and above the vibrations, the mean gives a refractive index of 3.061, and the birefringence is 0.168.", "Born charges in e, as means over directions: Ag +0.88 (principal values +0.66, +0.77 and +1.20), La +4.48, Te −2.53 (principal values −2.91, −2.62 and −2.07), Se −2.82 (principal values −3.34, −2.79 and −2.34).", "Where the gap without exact exchange is narrow or closed, as it is here, HSE06's electronic permittivity can be far off."]}, "run_times": {"this_property": ["HSE06 single point (16 atoms, 24 k-points): 28 s on 16 vCPUs (Intel Xeon).", "HSE06 DFPT permittivity and Born charges with their ground state (16 atoms, 24 k-points): 50 min on 32 vCPUs (Intel Xeon).", "r²SCAN DFPT permittivity and Born charges with their ground state (16 atoms, 24 k-points): 4.7 min on 16 vCPUs (Intel Xeon).", "r²SCAN DFPT permittivity and Born charges with their ground state (16 atoms, 60 k-points, 252-point k-mesh for the density and further k-points of its own for the field's response): 8.3 min on 16 vCPUs (Intel Xeon).", "Together these used 30 vCPU-hours."]}}